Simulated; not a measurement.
{"formula": "PuCl2F", "space_group": "R3m", "property": "magnetic ground state among collinear orders", "method": {"name": "r²SCAN+rVV10", "program": "dft", "known_error": "On compounds of Ce, Yb and the actinides in our tests, it told rightly whether a magnet has a net moment or is an antiferromagnet in 29 of 41, and gave moments to 30 of 43 that have no magnetic order."}, "notes": ["The moments are spins alone, and a site's is that within a sphere whose radius is about 0.4 of its atom's shortest bond.", "A partly filled 5f shell has several states in r²SCAN, and a calculation can end in one that is up to 0.1 eV per atom above the lowest, with another gap and another ranking of the magnetic orders.", "The moments on plutonium are the spins alone, without the orbital moment, which opposes the spin and is usually as large or larger. The real moments on plutonium, and their order, may be quite different, or they may vanish. With five 5f electrons plutonium's real moment is about 1 μB at most, and with six it is zero, so a larger spin here doesn't mean a larger real moment.", "r²SCAN puts the filled 5f levels of plutonium too high and the empty ones too low, so the real gap may be much wider than r²SCAN's, as it was by 1.5 to 2 eV in our tests of three dioxides."], "caution": "Some of these results are doubtful; see the notes after them.", "structure": {"cell": {"a": 4.078, "c": 18.946}, "sites": [["Pu", "3a", 0, 0, 0], ["Cl", "3a", 0, 0, 0.24], ["Cl", "3a", 0, 0, 0.4249], ["F", "3a", 0, 0, 0.665]], "relaxed_in": "r²SCAN+rVV10", "starting_structure": "a calculated one from the Alexandria database"}, "values": {"magnetic_order": "ferromagnetic", "kind_of_order_is_decided_in_this_method": false, "net_moment_μB_per_formula_unit": 5.0, "magnetisation_T": 0.64, "site_moments_μB": {"Pu": 4.44}, "list_of_orders_from_another_structure_or_filling": [{"order": "spins opposed in 2/3 of the Pu–Pu pairs at 4.06 Å, 1/3 at 6.76 Å and 2/3 at 7.04 Å", "energy_meV_per_magnetic_atom": -134}, {"order": "spins opposed in 2/3 of the Pu–Pu pairs at 4.06 Å, 2/3 at 6.76 Å and 2/3 at 7.04 Å", "energy_meV_per_magnetic_atom": -134}, {"order": "spins opposed in 2/3 of the Pu–Pu pairs at 4.06 Å, 1/3 at 6.76 Å and 1/3 at 7.04 Å", "energy_meV_per_magnetic_atom": -134}, {"order": "spins opposed in 2/3 of the Pu–Pu pairs at 4.06 Å, 2/3 at 6.76 Å and 1/3 at 7.04 Å", "energy_meV_per_magnetic_atom": -133}, {"order": "parallel spins", "energy_meV_per_magnetic_atom": 0}]}, "ground_state": {"method": "r²SCAN+rVV10", "program": "dft", "energy_above_hull_meV_per_atom": 43}, "notes_on_the_results": {"notes": ["By their coarse meshes of k-points, the list's energies can be several meV off.", "The magnetic order is undecided, since an order that lay near or below parallel spins in rougher runs has no final run on this structure. The values are for the lowest that has one.", "This is the lowest state found from 14 collinear starts. The list's distances and energies, per Pu, are from rougher runs with fewer k-points, on the structure to which parallel spins first relaxed. With the two compared states relaxed and with the full k-points, the best other state lies 2.0 meV per Pu higher. The list leaves out further states, from +0.2 up. In the list, the state at 0 is a metal.", "Parallel spins gain 141 meV per Pu on leaving the crystal's symmetry, under which the electrons share a degenerate level's orbitals equally. That comes from filling some of those orbitals rather than others, together with the distortion, and mostly from the filling if the atoms hardly move.", "Spin–orbit coupling, which the search of orders leaves out, splits an f shell's levels by itself, so the real crystal may gain nothing by distorting.", "A distortion to a lower symmetry strains the crystal by up to 0.3% and shifts atoms by up to 0.01 Å, which is averaged out in the structure that is given.", "Another order, which lay 0.2 meV per Pu above parallel spins in the rougher runs, has no final run on this state's structure. So their lead may be smaller.", "The list is from before parallel spins gained 141 meV per Pu, so its differences hold much of that gain, and aren't couplings of the spins.", "A further run with spin–orbit coupling isn't counted, since we couldn't show that it has the same state of the electrons.", "The bands are those of the cell of 8 atoms that gives the energy. It is made of copies or near copies of a smaller one, of 4 atoms, but a fresh run in that ended 5.8 meV per atom higher, with a gap of 0.53 eV on its own k-mesh. Such a difference can come from another state of the electrons, from a slight distortion that is lost, or from the k-mesh.", "A further start on the same structure and k-points, with the DFT code's light search for a lower state, ended at the same energy. That search tries few states, and is no full test of this one's stability, so there may be a lower one, with other bands."]}}